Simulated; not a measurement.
{"formula": "Ca2MgWO6", "space_group": "P2_1/c", "property": "point defect", "of": {"defect": "O vacancy", "site": ["O", "4e", 0.2589, 0.7162, 0.4509]}, "method": {"name": "DD-RSH-CAM supercell at one k-point, with the atoms held where r²SCAN left them after a search in PBEsol, and corrected for its size, with a higher spin's energy counted from its closed shell's by a second code", "program": "VASP 6.6.1, with our DFT code for the band gap and the permittivities, our DFT code for the energy of a higher spin against its closed shell, and pydefect 0.10.1 for the correction", "known_error": "Seven anion vacancies' levels were 0.2 eV from measured ones on average. None of those checks against measurement had a state whose energy was counted from its closed shell's by a second code, as one is here."}, "notes": ["The remaining notes are on the crystal's structure and ground state.", "In a wide-gap oxide of Ti, V, Nb, Ta, Mo or W, the gap in r²SCAN is typically 0 to 15% below the measured edge of absorption, by our tests."], "caution": "Some of these results are doubtful; see the notes after them.", "values": {"host_band_gap_eV": 6.15, "stable_charges": [2, 1, 0], "further_charges_may_be_stable": true, "transition_levels": [{"charges": "+2/+1", "above_valence_band_eV": 4.68, "below_conduction_band_eV": 1.47}, {"charges": "+1/0", "above_valence_band_eV": 4.84, "below_conduction_band_eV": 1.31}]}, "structure": {"cell": {"a": 5.402, "b": 5.556, "c": 9.396, "beta": 124.95}, "sites": [["Ca", "4e", 0.2362, 0.0509, 0.7478], ["Mg", "2a", 0, 0, 0], ["W", "2d", 0.5, 0, 0.5], ["O", "4e", 0.17, 0.1953, 0.4563], ["O", "4e", 0.2589, 0.7162, 0.4509], ["O", "4e", 0.3483, 0.0276, 0.2595]], "relaxed_in": "r²SCAN", "starting_structure": "a measured one from the Crystallography Open Database"}, "ground_state": {"method": "r²SCAN", "program": "our DFT code", "energy_above_hull_meV_per_atom": 0, "magnetic_order": "none"}, "notes_on_the_results": {"notes": ["Charges from +2 to 0 were calculated, in a supercell of 80 atoms whose images lie 10.8 Å apart. There, at one mean-value k-point, away from Γ, VASP relaxed eight defect structures with PBEsol, and then, with r²SCAN, the best at each charge that the defect held. A relaxation stops, often at its first step in the second functional, once it is predicted to gain under 4 meV more in the first or 8 meV in the second, and that gain is counted. One that runs out of steps may have up to 50 meV left. The size correction (after Kumagai and Oba) uses a static permittivity of 18 to 21 by axis. Of three sites it is on the one that is lowest at a charge of +2, by 0.05 and 0.12 eV in PBEsol. Its other charges were started only there, and on another site its levels may differ.", "VASP then ran DD-RSH-CAM on three of the defect's structures and on the perfect cell, with the atoms held. Those are the states that were stable in r²SCAN or might become so, and the hybrid hasn't tested any other charge. The valence-band top is the perfect cell's highest level, moved by r²SCAN's step from its k-point to the true top, and the gap of 6.2 eV is DD-RSH-CAM's by our DFT code. These values leave out spin–orbit coupling, which narrows the ground state's gap by 0.08 eV. DD-RSH-CAM's share of exact exchange falls from 100% at short range to 24% at long range, which is the inverse of the crystal's electronic permittivity, and is half way between at 0.3 Å. Where a band edge is made of d levels whose shell isn't full, DD-RSH-CAM's gap can be far too wide: by 1 to 3 eV in the monoxides from MnO to NiO (Liu et al., 2020, J. Phys.: Condens. Matter 32, 015502). In our tests it is 0.7 eV too wide in TiO₂, whose shell is empty, and in LiCoO₂, whose cobalt has no moment, it is 6.5 eV where HSE06 gives 4.2.", "As the Fermi level rises through the gap, the defect's charge goes from +2 to +1, then 0. (+2/+1) lies 4.68 eV above the valence-band top and 1.47 eV below the conduction-band bottom. (+1/0) lies 4.84 eV above the valence-band top and 1.31 eV below the conduction-band bottom. No negative state was found to be stable in the gap.", "Counting from the valence-band top, the study from r²SCAN's energies, in HSE06's gap of 4.8 eV, has (+2/+1) at 3.65 eV; (+1/0) at 4.24 eV. That puts (+2/+1) 1.20 eV and (+1/0) 0.61 eV below HSE06's conduction-band bottom.", "At a charge of +2, its nearest W (at first 1.93 Å away) moves about 0.3 Å outwards, and its nearest Mg (at first 2.09 Å away) moves about 0.2 Å outwards. At a charge of +1, with one unpaired electron and 50% of the atoms' spin on one W, its nearest W (at first 1.93 Å away) moves about 0.15 Å outwards, and its nearest Mg (at first 2.09 Å away) moves about 0.1 Å outwards. At a charge of 0, with two unpaired electrons and 54% of the atoms' spin on one W, its nearest W (at first 1.93 Å away) moves about 0.05 Å outwards, and its nearest Mg (at first 2.09 Å away) moves about 0.1 Å outwards.", "Where a closed shell's last filled and first empty orbitals lay close in energy and were at least partly localised, our DFT code relaxed it in r²SCAN both without spin and as a triplet. For the charge of 0, where they lay 0.68 eV apart, the triplet was then relaxed in VASP too, and there it lies 0.01 eV higher than the closed shell. So the spin at 0 is unsure in r²SCAN. Our DFT code then ran DD-RSH-CAM on both spins, each held at its own structure in r²SCAN. The higher spin's energy is VASP's for the closed shell plus our DFT code's difference, and its atoms' spins are our DFT code's, by Hirshfeld's partition. In DD-RSH-CAM the triplet at 0 is 0.29 eV lower than the closed shell, and takes its place. No state with opposed spins and no net moment was sought.", "At a charge of +1, DD-RSH-CAM leaves a force of 1.1 eV/Å, net of any in the perfect cell, on an atom, so that state might gain up to some tenths of an eV by relaxing.", "No run was made at a negative charge, since the search stops where PBEsol shows no level of the defect's own for more electrons, so such a state isn't ruled out.", "Each charge's spin was chosen at a k-point that splits degenerate levels, and in PBEsol unless another came close there or a triplet was run as above, so a higher one may be the true one.", "The charge +1 is stable by only 0.08 eV, which is within this method's error, so it may not be stable at all."]}, "run_times": {"this_property": ["Our DFT code, r²SCAN DFPT permittivity and Born charges with their ground state (20 atoms, 36 k-points, further k-points of its own for the field's response): 21 s on 16 vCPUs (AMD EPYC).", "Our DFT code, RPA@r²SCAN dielectric matrix at one q-point with its ground state (20 atoms, 2 k-points, 964 empty bands, 150 eV screening cutoff): 19 s on 16 vCPUs (AMD EPYC).", "Our DFT code, DD-RSH-CAM single point (20 atoms, 24 k-points): 52 s on 16 vCPUs (AMD EPYC).", "Our DFT code, DD-RSH-CAM's screened stand-in single point with band energies (20 atoms, 24 k-points, bands at 4 k-points): 85 s on 16 vCPUs (AMD EPYC).", "Our DFT code, r²SCAN single point (20 atoms, 36 k-points): 10 s on 4 vCPUs (AMD EPYC).", "Our DFT code, HSE06 single point with band energies (20 atoms, 24 k-points, bands at 4 k-points): 66 s on 16 vCPUs (AMD EPYC).", "Our DFT code, r²SCAN single point with band energies (20 atoms, 90 k-points, bands at 4 k-points): 12 s on 4 vCPUs (AMD EPYC).", "Our DFT code, r²SCAN DFPT Γ-point phonons, permittivity and Born charges with their ground state (20 atoms, 36 k-points, further k-points of its own for the field's response): 56 s on 16 vCPUs (AMD EPYC).", "pydefect, finite-size charge corrections, 10 runs: 2 to 3 s each on 4 vCPUs, summing to 21 s.", "Our DFT code, r²SCAN relaxation of a supercell's atoms, to compare its spins, 2 runs (79 atoms, 1 k-point): 2.0 min (3 steps) and 11 min (spin-polarised, 7 steps) on 4 vCPUs (Intel Xeon).", "Our DFT code, DD-RSH-CAM single point of a supercell, to compare its spins, 2 runs (79 atoms, 1 k-point): 3.6 min and 9.1 min (spin-polarised) on 4 vCPUs (Intel Xeon).", "Its runs, timed or not, include those on the perfect crystal, and the semilocal search for the defect's structures."]}}